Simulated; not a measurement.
{"formula": "Ba3Zn2Ga2", "space_group": "C2/m", "property": "Bader charges", "method": {"name": "r²SCAN, with Bader's analysis of the density", "program": "our DFT code", "known_error": "In our tests on over 100 crystals, our DFT code's and VASP's mean charges of an element differed by 0.01 e in the median, and by about 0.3 e at most, in perchlorates, where our DFT code's match a calculation with all the electrons."}, "notes": ["Sites are numbered by element in the order of the structure's list, and are given only where an element's atoms differ by 0.05 e or more.", "A Bader charge is not an oxidation state: in a salt it's usually smaller, and in an alloy it also counts how the atoms share the space.", "Our own script averages the atoms' charges, and gives any maximum of the density on a bond between two like atoms of a non-metal or metalloid to those atoms.", "Electrons between the atoms, as in an electride, count as an atom's unless the density has a maximum there."], "values": {"mean_charges_e": {"Ba": 1.12, "Zn": -0.62, "Ga": -1.06}, "charges_of_unlike_sites_e": {"Ba1": 1.18, "Ba2": 1.09}, "mean_basin_volumes_Å3": {"Ba": 32.1, "Zn": 28.6, "Ga": 36.6}}, "structure": {"cell": {"a": 11.507, "b": 5.15, "c": 8.098, "beta": 109.12}, "sites": [["Ba", "2a", 0, 0, 0], ["Ba", "4i", 0.1906, 0, 0.6395], ["Zn", "4i", 0.3087, 0, 0.0798], ["Ga", "4i", 0.4968, 0, 0.6531]], "relaxed_in": "r²SCAN", "starting_structure": "a calculated one from the Alexandria database"}, "ground_state": {"method": "r²SCAN", "program": "our DFT code", "energy_above_hull_meV_per_atom": 61, "magnetic_order": "none"}, "run_times": {"this_property": ["Our DFT code, r²SCAN single point with Bader charges (7 atoms, 450 k-points): 12 s on 16 vCPUs (AMD EPYC)."]}}